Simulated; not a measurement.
{"formula": "CoRh5Ga6", "space_group": "Immm", "property": "magnetic ground state among collinear orders", "method": {"name": "r²SCAN", "program": "dft", "known_error": "On metals of V to Ni other than oxides and halides in our tests, it told rightly whether a magnet has a net moment or is an antiferromagnet in 82 of 96, made strong magnets' net moments 14% too large on average, and gave moments to 13 of 22 that have no magnetic order. Its competing phases and elements may have used any of our builds. Put on one zero, their energies agreed within 0.13 meV per atom in nine of ten, but about one magnetic run in fifty ended in another state."}, "notes": ["The moments are spins alone, and a site's is that within a sphere whose radius is about 0.4 of its atom's shortest bond.", "A label such as Rh2 counts that element's sites, in the structure's order.", "r²SCAN puts the magnetic metals Cr, Fe and Co too low in energy beside many of their compounds, so one that has been made can seem unstable, most of all where that element is among its competing phases.", "Plain r²SCAN's moments in the antiferromagnetic metals that we tested were about right where the measured ones are large, but 1 to 2 μB too high where those are about 2 μB or less. Plain r²SCAN also gives moments, small or large, to many metals that have no magnetic order."], "caution": "Some of these results are doubtful; see the notes after them.", "values": {"magnetic_order": "antiferromagnetic", "kind_of_order_is_decided_in_this_method": true, "net_moment_μB_per_formula_unit": 0.0, "site_moments_μB": {"Co": [1.28, -1.28], "Rh2": [0.08, -0.08]}, "list_of_orders": [{"order": "the ground state's order (spins opposed in all of the Co–Co pairs at 4.23 Å, none at 5.93 Å, all at 7.29 Å and half at 7.32 Å)", "energy_meV_per_magnetic_atom": -18.9}, {"order": "spins opposed in none of the Co–Co pairs at 4.23 Å, none at 5.93 Å, none at 7.29 Å and all at 7.32 Å", "energy_meV_per_magnetic_atom": -18.3}, {"order": "parallel spins", "energy_meV_per_magnetic_atom": 0}, {"order": "spins opposed in all of the Co–Co pairs at 4.23 Å, all at 5.93 Å, none at 7.29 Å and half at 7.32 Å", "energy_meV_per_magnetic_atom": 26}]}, "structure": {"cell": {"a": 4.219, "b": 5.973, "c": 12.677}, "sites": [["Co", "2a", 0, 0, 0], ["Rh", "2d", 0.5, 0, 0.5], ["Rh", "4i", 0, 0, 0.3344], ["Rh", "4j", 0.5, 0, 0.1683], ["Ga", "4h", 0, 0.2581, 0.5], ["Ga", "8l", 0, 0.2461, 0.1638]], "relaxed_in": "r²SCAN", "starting_structure": "a calculated one from the Alexandria database"}, "ground_state": {"method": "r²SCAN", "program": "dft", "energy_above_hull_meV_per_atom": 7}, "notes_on_the_results": {"notes": ["By their coarse meshes of k-points, the list's energies can be several meV off.", "Spins are opposed in all of the Co–Co pairs at 4.22 Å and in none at 5.97 Å. The spins form alternating (101) layers, 4.0 Å apart.", "This is the lowest state found from six collinear starts. The list's distances and energies, per Co, are from rougher runs with fewer k-points, on the structure relaxed from parallel spins. With the two compared states relaxed and with the full k-points, this state lies 20 meV per Co below parallel spins. The list leaves out further states, from +29 up."]}}